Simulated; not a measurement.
{"formula": "KHgUBr6", "space_group": "P-31c", "property": "altermagnetism and spin splitting", "method": {"name": "r²SCAN+U (U = 1 eV on uranium)", "program": "dft", "known_error": "Its classing of a given order agreed with a second analysis for all 137 antiferromagnets in our tests, so it is as sure as the calculated order and structure."}, "notes": ["These values belong to the calculated collinear order, which may well not be the real one, and another order would have others.", "In the calculated order, spins are opposed in half of the U–U pairs at 8.15 Å and in all at 11.53 Å. The real crystal's pattern can be another.", "The values leave out spin–orbit coupling.", "The remaining notes are on the crystal's structure and ground state.", "The moments on uranium are the spins alone, without the orbital moment, which opposes the spin and is usually as large or larger. The real moments on uranium, and their order, may be quite different, or they may vanish.", "In our tests on UO₂, CeO₂ and CeF₃, the gap in r²SCAN+U was about 1 to 3 eV too narrow (against the measured gaps in Chen and Kaltsoyannis, J. Phys. Chem. C 126, 11426, 2022; Lukens et al., Chemical Science, 2023; and Itoh et al., Journal of Luminescence, 2009).", "With spin–orbit coupling a gap in r²SCAN+U is usually too narrow, so it needn't be nearer the real one than the gap without.", "r²SCAN+U can choose the wrong magnetic order, or give one to a crystal that really has none."], "caution": "The crystal's structure or ground state is in some doubt; see the notes after the results.", "values": {"is_altermagnet": false, "largest_spin_moment_within_a_sphere_μB": 1.36}, "structure": {"cell": {"a": 8.155, "c": 13.298}, "sites": [["K", "2c", "1/3", "2/3", 0.25], ["Hg", "2b", 0, 0, 0], ["U", "2d", "2/3", "1/3", 0.25], ["Br", "12i", 0.0594, 0.3984, 0.6324]], "relaxed_in": "r²SCAN+U (U = 1 eV on uranium)", "starting_structure": "a calculated one from the Alexandria database"}, "ground_state": {"method": "r²SCAN+U", "program": "dft", "energy_above_hull_meV_per_atom": 132, "magnetic_order": "antiferromagnetic"}, "notes_on_the_results": {"notes": ["It isn't an altermagnet, since a translation takes one spin's atoms to the other's, which makes the two spins' bands the same at every k-point. None of the orders that were searched is one.", "The remaining notes are on the crystal's structure and ground state.", "The ground state's band edges weren't searched for again with spin–orbit coupling, so its gap with that may be too wide."]}}